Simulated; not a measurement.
{"formula": "AgSbS3", "space_group": "R-3", "property": "spin–orbit splittings at the band edges", "method": {"name": "r²SCAN with spin–orbit coupling", "program": "dft", "known_error": "In our tests on 11 semiconductors with no atom heavier than tellurium, r²SCAN's split-off energies were typically 5% under the measured ones (in Carrier and Wei, arXiv:cond-mat/0403409), while its gaps are usually too narrow, and its spin splittings have had only one test against measurement (Sakano et al., arXiv:1205.3005)."}, "notes": ["The bands, and so the gap, were made self-consistent with spin–orbit coupling, with no atom moved.", "The crystal has an inversion, which with time reversal keeps every level twofold, so no band's spins are split.", "Coordinates of k are in the reciprocal axes of the conventional cell.", "The remaining notes are on the crystal's structure and ground state.", "r²SCAN+rVV10 puts Cu's and Ag's filled d levels too high, so such a compound's gap is typically 0.6 to 1.1 eV too narrow, and can close."], "structure": {"cell": {"a": 6.477, "c": 18.053}, "sites": [["Ag", "6c", 0, 0, 0.0841], ["Sb", "6c", 0, 0, 0.3351], ["S", "18f", 0.0049, 0.3783, 0.9164]], "relaxed_in": "r²SCAN+rVV10", "starting_structure": "a calculated one from the Alexandria database"}, "values": {"r²SCAN_gap_without_the_coupling_eV": 0.52, "r²SCAN_gap_with_the_coupling_eV": 0.5, "valence_top_at": "near k = (0, 0, 0.92)", "conduction_bottom_at": "Γ", "valence_spin_splitting_meV": 0, "valence_spin_splitting_coefficient_α_eV_Å": 0, "conduction_spin_splitting_meV": 0, "conduction_spin_splitting_coefficient_α_eV_Å": 0}, "ground_state": {"method": "r²SCAN+rVV10", "program": "dft", "energy_above_hull_meV_per_atom": 37, "magnetic_order": "none"}, "notes_on_the_results": {"notes": ["Without the coupling, neither edge is a threefold level that lies clear of the other bands, so no split-off energy is given."]}, "run_times": {"this_property": ["r²SCAN single point, 2 runs (10 atoms): 6 s (50 k-points) and 9 s (200 k-points) on 4 vCPUs (AMD EPYC).", "r²SCAN single point with band energies (10 atoms, 100 k-points, bands at 112 k-points): 8 s on 16 vCPUs (AMD EPYC).", "r²SCAN single point with band energies, 3 runs (10 atoms, 100 k-points): from 7 s (bands at 15 k-points) to 11 s (bands at 25 k-points) on 4 vCPUs (AMD EPYC), summing to 27 s.", "r²SCAN+SOC single point with band energies (10 atoms, 81 k-points, with a search for the band edges over many further k-points): 9 s on 16 vCPUs (AMD EPYC).", "Together these used 7.3 vCPU-minutes."]}}